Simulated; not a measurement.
{"formula": "SrAs2O6", "space_group": "P-31m", "property": "point defect", "of": {"defect": "O vacancy"}, "method": {"name": "DD-RSH-CAM supercell at one k-point, with the atoms held where r²SCAN left them after a search in PBEsol, and corrected for its size", "program": "VASP 6.6.1, with our DFT code for the band gap and the permittivities, and pydefect 0.10.1 for the correction", "known_error": "Seven anion vacancies' levels were 0.2 eV from measured ones on average."}, "notes": ["Charges from +2 to −2 were calculated, in a supercell of 72 atoms whose images lie 9.7 Å apart. There, at one mean-value k-point, away from Γ, VASP relaxed 13 defect structures with PBEsol, and then, with r²SCAN, the best at each charge that the defect held. A relaxation stops, often at its first step in the second functional, once it is predicted to gain under 4 meV more in the first or 8 meV in the second, and that gain is counted. One that runs out of steps may have up to 50 meV left. The size correction (after Kumagai and Oba) uses a static permittivity of 6.9 to 11.0 by axis.", "The remaining notes are on the crystal's structure and ground state.", "The gap in r²SCAN is typically 20 to 30% too narrow, by our tests."], "caution": "Some of these results are doubtful; see the notes after them.", "structure": {"cell": {"a": 4.871, "c": 5.461}, "sites": [["Sr", "1a", 0, 0, 0], ["As", "2d", "1/3", "2/3", 0.5], ["O", "6k", 0.3829, 0, 0.31]], "relaxed_in": "r²SCAN", "starting_structure": "a calculated one from the Materials Project"}, "values": {"host_band_gap_eV": 7.61, "stable_charges": [2, 1, 0, -1, -2], "transition_levels": [{"charges": "+2/+1", "above_valence_band_eV": 4.81, "below_conduction_band_eV": 2.8}, {"charges": "+1/0", "above_valence_band_eV": 5.04, "below_conduction_band_eV": 2.56}, {"charges": "0/-1", "above_valence_band_eV": 5.91, "below_conduction_band_eV": 1.69}, {"charges": "-1/-2", "above_valence_band_eV": 6.21, "below_conduction_band_eV": 1.39}]}, "ground_state": {"method": "r²SCAN", "program": "our DFT code", "energy_above_hull_meV_per_atom": 0, "magnetic_order": "none"}, "notes_on_the_results": {"notes": ["VASP then ran DD-RSH-CAM on five of the defect's structures and on the perfect cell, with the atoms held. Those are the states that were stable in r²SCAN or might become so, and the hybrid hasn't tested any other charge. The valence-band top is the perfect cell's highest level, moved by r²SCAN's step from its k-point to the true top, and the gap of 7.6 eV is DD-RSH-CAM's by our DFT code. DD-RSH-CAM's share of exact exchange falls from 100% at short range to 31% at long range, which is the inverse of the crystal's electronic permittivity, and is half way between at 0.3 Å.", "As the Fermi level rises through the gap, the defect's charge goes from +2 to +1, then 0, then −1, then −2. (+2/+1) lies 4.81 eV above the valence-band top and 2.80 eV below the conduction-band bottom. (+1/0) lies 5.04 eV above the valence-band top and 2.56 eV below the conduction-band bottom. (0/−1) lies 5.91 eV above the valence-band top and 1.69 eV below the conduction-band bottom. (−1/−2) lies 6.21 eV above the valence-band top and 1.39 eV below the conduction-band bottom.", "Counting from the valence-band top, the study from r²SCAN's energies, in HSE06's gap of 5.6 eV, has (+2/+1) at 3.05 eV; (+1/0) at 3.10 eV; (0/−1) at 4.45 eV; (−1/−2) at 4.77 eV. That puts (+2/+1) 2.54 eV, (+1/0) 2.49 eV, (0/−1) 1.14 eV and (−1/−2) 0.82 eV below HSE06's conduction-band bottom.", "At a charge of +2, its 2 nearest As (at first 1.84 Å away) move about 0.25 Å outwards. At a charge of +1, with one unpaired electron and 82% of the atoms' spin on one As and three O, its 2 nearest As (at first 1.84 Å away) move by up to 0.3 Å outwards. At a charge of 0, its 2 nearest As (at first 1.84 Å away) move about 0.05 Å inwards. At a charge of −1, with one unpaired electron and 86% of the atoms' spin on two As and five O, its 2 nearest As (at first 1.84 Å away) move about 0.05 Å inwards. At a charge of −2, its 2 nearest As (at first 1.84 Å away) move by under 0.05 Å on average.", "At a charge of −2, DD-RSH-CAM leaves a force of 1.2 eV/Å, net of any in the perfect cell, on an atom, so that state might gain up to some tenths of an eV by relaxing.", "The charge +1 is stable by only 0.12 eV, which is within this method's error, so it may not be stable at all. In our tests on nine oxides of Zn, Cd or main-group metals, DD-RSH-CAM's gap was always wider than the measured one, by 0.7 eV on average. So this gap may be too wide, and levels may lie nearer one edge or both than is given.", "Another form of this crystal is 1 meV per atom lower, so this one may be unstable to a distortion that this supercell can't hold."]}, "run_times": {"this_property": ["Our DFT code, r²SCAN DFPT permittivity and Born charges with their ground state (9 atoms, 96 k-points, further k-points of its own for the field's response): 14 s on 4 vCPUs (AMD EPYC).", "Our DFT code, RPA@r²SCAN dielectric matrix at one q-point with its ground state (9 atoms, 2×2×2 k-mesh, 1,007 empty bands, 150 eV screening cutoff): 13 s on 16 vCPUs (Intel Xeon).", "Our DFT code, DD-RSH-CAM single point (9 atoms, 4×4×4 k-mesh): 14 s on 16 vCPUs (Intel Xeon).", "Our DFT code, DD-RSH-CAM's screened stand-in single point with band energies (9 atoms, 4×4×4 k-mesh, bands at 5 k-points): 32 s on 16 vCPUs (Intel Xeon).", "Our DFT code, r²SCAN single point (9 atoms, 96 k-points): 3 s on 4 vCPUs (AMD EPYC 9R45).", "Our DFT code, HSE06 single point with band energies (9 atoms, 4×4×4 k-mesh, bands at 5 k-points): 32 s on 16 vCPUs (Intel Xeon).", "Our DFT code, r²SCAN single point with band energies (9 atoms, 6×6×6 k-mesh, bands at 4 k-points): 6 s on 4 vCPUs (Intel Xeon).", "Our DFT code, r²SCAN DFPT Γ-point phonons, permittivity and Born charges with their ground state (9 atoms, 96 k-points, further k-points of its own for the field's response): 12 s on 16 vCPUs (AMD EPYC).", "pydefect, finite-size charge corrections, 18 runs: 2 to 4 s each on 4 vCPUs, summing to 50 s.", "Its runs, timed or not, include those on the perfect crystal, and the semilocal search for the defect's structures."]}}